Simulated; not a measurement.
{"formula": "YNi2RhGa4", "space_group": "R-3m", "property": "optical response and colour of a metal", "method": {"name": "r²SCAN", "program": "dft", "known_error": "In our tests on 21 metals, its reflectance near 633 nm missed the measured one by 4 percentage points in the median, but by 19 to 28 in copper, TiN and AuAl₂, and in an earlier test by 38 in VN."}, "notes": ["The spectrum is that of independent particles, without local fields or spin–orbit coupling. The free electrons' damping isn't calculated, but taken as 0.1 eV. The transitions between bands are smeared by 0.1 eV, and their lifetimes, which would smooth peaks and dips, are left out.", "A reflectance is a flat surface's at normal incidence, and the colour is that of its mirror reflection in daylight. They and ε are means over polarisations. The film is free-standing and has that mean ε, and the sunlight is AM1.5G. The sphere is far smaller than the wavelength, and a value for a range is a mean over photon energy.", "The lowest plasmon is taken as the first energy at which ε₁ rises through zero with an ε₂ under 2, or under 5 if that zero is sharp. The strongest peak of energy loss can lie far higher. Over 8 eV ε₁ often grazes zero, so the plasmon can be many eV wide, and another zero could have counted. Its energy hasn't been tested against measurement."], "values": {"unscreened_plasma_energy_of_free_electrons_eV": 4.26, "least_unscreened_plasma_energy_over_polarisations_eV": 2.79, "polarisation_of_plasmon_and_onset": "across c", "lowest_plasmon_eV": 14.64, "interband_onset_eV": null, "reflectance_percent": {"450 nm": 48, "550 nm": 48, "633 nm": 51, "650 nm": 52}, "permittivity_at_633_nm": {"ε1": -1.6, "ε2": 15}, "interband_ε2": {"0.5 eV": 52, "0.75 eV": 58, "1 eV": 34, "1.25 eV": 25, "1.5 eV": 19, "2 eV": 15, "3 eV": 11, "5 eV": 9.0}, "plasmonic_quality_−ε1/ε2_at_633_nm": 0.11, "colour_CIELAB": {"L*": 75, "a*": 2, "b*": 2, "C*": 3}, "sunlight_absorbed_by_an_opaque_piece_percent": 42, "daylight_through_a_10_nm_film_percent": 32, "width_of_hyperbolic_range_eV": 0.0, "absorption_of_a_small_sphere_in_water_um2_per_um3": {"400 to 700 nm": 19, "700 to 1350 nm": 6.2}, "mean_interband_ε2_from_800_to_2500_nm": 37}, "structure": {"cell": {"a": 4.063, "c": 26.274}, "sites": [["Y", "3a", 0, 0, 0], ["Ni", "6c", 0, 0, 0.2306], ["Rh", "3b", 0, 0, 0.5], ["Ga", "6c", 0, 0, 0.1291], ["Ga", "6c", 0, 0, 0.4023]], "relaxed_in": "r²SCAN", "starting_structure": "a calculated one from the Alexandria database"}, "ground_state": {"method": "r²SCAN", "program": "dft", "energy_above_hull_meV_per_atom": 91, "magnetic_order": "none"}, "notes_on_the_results": {"notes": ["The free electrons' plasma energy is 4.26 eV (4.8 across c and 2.8 along c). The plasmon is given for light polarised across c, where the crystal conducts best. That polarisation's ε₁ first rises through zero at 3.31 eV, but with an ε₂ of 8.9 that is too damped to count as a plasmon. The lowest zero that is sharp, or has little loss, is the plasmon at 14.64 eV.", "For light polarised across c, the ε₂ of the transitions between bands is already over 1 at 0.3 eV, the lowest energy that is looked at, so no onset is given. A clear window, in which it stays under 1 just above the plasmon, is looked for only where the plasmon lies under 5 eV.", "At 633 nm, by axis, ε is −2.8 + 16i across c and 0.73 + 13i along c. Depending on the polarisation, it reflects 54% across c and 45% along c, a contrast of 9 points.", "The absorption of a small sphere of it in water has no strong, clear peak between 0.5 and 5 eV, but rises to 50 μm² per μm³ by 5 eV. The sphere's plasmon needs ε₁ near −3.5 and a small ε₂.", "From 1.75 eV to 3.30 eV, ε₁ is negative for one polarisation and positive for another, and that is the widest of several such stretches. But to count as hyperbolic it has to be larger in size than ε₂ in both, and no such range is 0.05 eV wide. Within that stretch it comes nearest at 2.76 eV, where ε is −3.2 + 11i across c and 6.7 + 14i along c."]}, "run_times": {"this_property": ["r²SCAN single point with independent-particle optics (8 atoms, 578 k-points, 289-point k-mesh for the optics, 118 bands, k·p interpolation between the k-points): 3.0 min on 4 vCPUs (Intel Xeon)."]}}